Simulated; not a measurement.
{"formula": "Rb6I5Cl", "space_group": "C2/m", "property": "Bader charges", "method": {"name": "r²SCAN+rVV10, with Bader's analysis of the density", "program": "our DFT code", "known_error": "In our tests on over 100 crystals, our DFT code's and VASP's mean charges of an element differed by 0.01 e in the median, and by about 0.3 e at most, in perchlorates, where our DFT code's match a calculation with all the electrons."}, "notes": ["A Bader charge is not an oxidation state: in a salt it's usually smaller, and in an alloy it also counts how the atoms share the space.", "Our own script averages the atoms' charges, and gives any maximum of the density on a bond between two like atoms of a non-metal or metalloid to those atoms.", "The values leave out spin–orbit coupling.", "The remaining notes are on the crystal's structure and ground state.", "The gap of a halide in r²SCAN+rVV10 is typically 25 to 35% too narrow, by our tests.", "With spin–orbit coupling a gap in r²SCAN+rVV10 is usually too narrow, so it needn't be nearer the real one than the gap without."], "values": {"mean_charges_e": {"Rb": 0.83, "I": -0.82, "Cl": -0.87}, "mean_basin_volumes_Å3": {"Rb": 30.5, "I": 63.4, "Cl": 44.0}}, "structure": {"cell": {"a": 8.802, "b": 15.229, "c": 8.788, "beta": 109.56}, "sites": [["Rb", "4i", 0.2672, 0, 0.7426], ["Rb", "8j", 0.2361, 0.3427, 0.7379], ["I", "2a", 0, 0, 0], ["I", "4g", 0, 0.3267, 0], ["I", "4h", 0, 0.1654, 0.5], ["Cl", "2d", 0, 0.5, 0.5]], "relaxed_in": "r²SCAN+rVV10", "starting_structure": "a calculated one from the Alexandria database"}, "ground_state": {"method": "r²SCAN+rVV10", "program": "our DFT code", "energy_above_hull_meV_per_atom": 12, "magnetic_order": "none"}, "run_times": {"this_property": ["Our DFT code, r²SCAN+rVV10 single point with Bader charges (12 atoms, 80 k-points): 29 s on 16 vCPUs (Intel Xeon)."]}}